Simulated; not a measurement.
{"formula": "WMoTe3Se", "space_group": "P3m1", "property": "spin–orbit splittings at the band edges", "method": {"name": "r²SCAN with spin–orbit coupling", "program": "The DFT code for the states' shares on the atoms", "known_error": "In our tests on 11 semiconductors with no atom heavier than tellurium, r²SCAN's split-off energies were typically 5% under the measured ones (in Carrier and Wei, arXiv:cond-mat/0403409), while its gaps are usually too narrow, and its spin splittings have had only one test against measurement (Sakano et al., arXiv:1205.3005)."}, "notes": ["The bands, and so the gap, were made self-consistent with spin–orbit coupling, with no atom moved.", "The remaining notes are on the crystal's structure and ground state.", "The ground state's two gaps alone don't show whether spin–orbit coupling has inverted the bands.", "With spin–orbit coupling a gap in r²SCAN+rVV10 is usually too narrow, unless the bands are inverted, so it needn't be nearer the real one than the gap without."], "caution": "Some of these results are doubtful; see the notes after them.", "values": {"r²SCAN_gap_without_the_coupling_eV": 0.4, "r²SCAN_gap_with_the_coupling_eV": 0.15, "valence_top_at": "K", "conduction_bottom_at": "K", "valence_spin_splitting_meV": 490, "conduction_spin_splitting_meV": 17}, "structure": {"cell": {"a": 3.474, "c": 27.92}, "sites": [["W", "1a", 0, 0, 0], ["W", "1b", "1/3", "2/3", 0.2434], ["Mo", "1a", 0, 0, 0.5001], ["Mo", "1b", "1/3", "2/3", 0.7566], ["Te", "1a", 0, 0, 0.1781], ["Te", "1a", 0, 0, 0.3088], ["Te", "1a", 0, 0, 0.6914], ["Te", "1a", 0, 0, 0.8217], ["Te", "1b", "1/3", "2/3", 0.4349], ["Te", "1b", "1/3", "2/3", 0.5653], ["Se", "1b", "1/3", "2/3", 0.0576], ["Se", "1b", "1/3", "2/3", 0.9424]], "relaxed_in": "r²SCAN+rVV10", "starting_structure": "a calculated one from the Alexandria database"}, "ground_state": {"method": "r²SCAN+rVV10", "program": "dft", "energy_above_hull_meV_per_atom": 34, "magnetic_order": "none"}, "notes_on_the_results": {"notes": ["In so narrow a gap the coupling may have inverted the bands, which this calculation doesn't check.", "Without the coupling, the valence edge at K has three levels within 232 meV. With it, the second pair of levels there lies 285 meV lower than the first, and the third 514 meV lower. The closest fit to one threefold level has a split-off energy of 269 meV, with the reverse of the coupling's sign in p orbitals. That doesn't count as a value, since the coupling may have carried them past the other edge.", "Without the coupling, the conduction edge isn't a threefold level that lies clear of the other bands, so it gets no split-off energy.", "Spins at the valence edge: the band's two branches lie 490 meV apart, with their spins along [0 0 1]. The second branch is taken as the nearest level with an opposed spin that has over half in common with the edge (here 90%). That is the sum, over the atoms, of the smaller of the two states' shares on each, from a further run that projected them on atomic orbitals. A nearer level with an opposed spin lies 270 meV lower than the edge, but has only 11% in common with it by their shares on the atoms, and so is taken as another band's. The splitting includes any repulsion from that band. The edge is a valley away from the k-points at which time reversal makes them meet, so it has no linear coefficient. Of such points the band comes nearest to the edge at Γ, 263 meV lower, near which its branches part by 2αk, with α of 0.05 eV Å across [0 0 1] and next to nothing along it.", "Spins at the conduction edge: the band's two branches lie 17 meV apart, with their spins along [0 0 1]. The edge is a valley away from the k-points at which time reversal makes them meet, so it has no linear coefficient.", "The remaining notes are on the crystal's structure and ground state.", "In r²SCAN+rVV10, a gap as narrow as this crystal's is often half the real one, or less."]}, "run_times": {"this_property": ["r²SCAN single point, 2 runs (12 atoms): 11 s (49 k-points) and 22 s (144 k-points) on 4 vCPUs (AMD EPYC).", "r²SCAN single point with band energies (12 atoms, 144 k-points, bands at 61 k-points): 16 s on 16 vCPUs (AMD EPYC).", "r²SCAN single point with band energies (12 atoms, 144 k-points, bands at 5 k-points): 26 s on 4 vCPUs (AMD EPYC).", "r²SCAN+SOC single point with band energies (12 atoms, 64 k-points, with a search for the band edges over many further k-points): 41 s on 16 vCPUs (AMD EPYC).", "r²SCAN+SOC single point with band energies (12 atoms, 64 k-points, bands at 3 k-points): 3.6 min on 4 vCPUs (Intel Xeon).", "Together these used 34 vCPU-minutes."]}}